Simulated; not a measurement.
{"formula": "InRuSbO6", "space_group": "P4_2nm", "property": "electric field gradients and quadrupole couplings", "method": {"name": "r²SCAN", "program": "dft", "known_error": "In our tests on 74 crystals, none a known magnet or with a U, 83 quadrupole couplings lay typically 10% from the measured ones, but small ones can be far off, and in four salts with nearly degenerate d orbitals Fe's Mössbauer splittings were mostly 1.6 to 3 times too large."}, "notes": ["The gradients are for atoms at rest. Vzz is the tensor's principal value of largest size. A coupling is the size of eQVzz/h, for the isotope's tabulated quadrupole moment Q (Stone, IAEA, INDC(NDS)-0833, 2021). A site's number counts its element's sites in the structure's order.", "Spin–orbit coupling is left out, which can move the gradients at and beside In and Sb. In our tests it moved some heavy elements' by next to nothing, and Bi's in Bi₂Se₃ by over half.", "The gradients are those of the magnetic state, whose order, uneven filling of the orbitals or slight distortion can give a site a gradient or an asymmetry that the structure's symmetry forbids. Where it makes a site's atoms differ, the largest is given. An NQR line leaves out the hyperfine field of that order, which would split it.", "The remaining notes are on the crystal's structure and ground state.", "The magnetic orders were compared without spin–orbit coupling, which is strong on Ru, and can change which is lowest.", "r²SCAN can choose the wrong magnetic order, or give one to a crystal that really has none."], "caution": "Some of these results are doubtful; see the notes after them.", "structure": {"cell": {"a": 4.69, "c": 9.576}, "sites": [["In", "2a", 0, 0, 0], ["Ru", "2a", 0, 0, 0.3346], ["Sb", "2a", 0, 0, 0.6672], ["O", "4c", 0.1827, 0.1827, 0.499], ["O", "4c", 0.1999, 0.1999, 0.1738], ["O", "4c", 0.2029, 0.2029, 0.8236]], "relaxed_in": "r²SCAN", "starting_structure": "a calculated one from the Alexandria database"}, "values": {"sites": {"In": {"Vzz_1e21_V_per_m2": 7.01, "asymmetry": 0.17, "isotope": "115In", "quadrupole_coupling_size_MHz": 131, "highest_NQR_line_MHz": 21.8}, "Ru": {"Vzz_1e21_V_per_m2": 18.0, "asymmetry": 0.14, "isotope": "101Ru", "quadrupole_coupling_size_MHz": 200, "highest_NQR_line_MHz": 59.7}, "Sb": {"Vzz_1e21_V_per_m2": 6.73, "asymmetry": 0.22, "Vzz_axis": "at right angles to c", "isotope": "121Sb", "quadrupole_coupling_size_MHz": 88.4, "highest_NQR_line_MHz": 26.3}, "O1": {"Vzz_1e21_V_per_m2": -9.18, "asymmetry": 0.66, "isotope": "17O", "quadrupole_coupling_size_MHz": 5.68, "highest_NQR_line_MHz": 1.59}, "O2": {"Vzz_1e21_V_per_m2": -9.82, "asymmetry": 0.93, "isotope": "17O", "quadrupole_coupling_size_MHz": 6.08, "highest_NQR_line_MHz": 1.63}, "O3": {"Vzz_1e21_V_per_m2": -10.6, "asymmetry": 0.78, "isotope": "17O", "quadrupole_coupling_size_MHz": 6.56, "highest_NQR_line_MHz": 1.8}}}, "ground_state": {"method": "r²SCAN", "program": "dft", "energy_above_hull_meV_per_atom": 45, "magnetic_order": "antiferromagnetic"}, "notes_on_the_results": {"notes": ["By Löwdin's projections, Sb's p orbital along the axis of Vzz holds 0.57 electrons, and the two across it 0.58 each on average. These counts move charge from anions to cations, so they compare only between sites with like neighbours, and to about 0.03 electron. In our tests an imbalance of under 0.2 electron followed the gradient poorly.", "Where the asymmetry is near 1, Vzz's sign and axis say little.", "The remaining notes are on the crystal's structure and ground state.", "Without a U, the gap in r²SCAN of a compound with moments on an open d shell can be several times too narrow."]}, "run_times": {"this_property": ["r²SCAN single point with electric field gradients (36 atoms, 100 k-points, spin-polarised): 30 s on 16 vCPUs (AMD EPYC).", "r²SCAN single point (36 atoms, 100 k-points, spin-polarised): 37 s on 16 vCPUs (AMD EPYC).", "Together these used 18 vCPU-minutes."]}}